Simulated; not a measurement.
{"formula": "Mg2InSbN4", "space_group": "Pmn2_1", "property": "point defect", "of": {"defect": "Zn on In's site"}, "method": {"name": "HSE06 supercell at one k-point, with the atoms held where r²SCAN left them after a search in PBEsol, and corrected for its size", "program": "VASP 6.6.1, with our DFT code for the band gap and the permittivities, and pydefect 0.10.1 for the correction", "known_error": "Only two deep acceptors' levels were checked, which were 0.06 and 0.13 eV deeper than measured; it binds localised holes less deeply than our study in r²SCAN, by up to 2 eV in the widest gaps."}, "notes": ["Charges from +3 to −1 were calculated, in a supercell of 64 atoms whose images lie 10.6 Å apart. There, at one mean-value k-point, away from Γ, VASP relaxed 19 defect structures with PBEsol, and then, with r²SCAN, the best at each charge that the defect held. A relaxation stops, often at its first step in the second functional, once it is predicted to gain under 4 meV more in the first or 8 meV in the second, and that gain is counted. One that runs out of steps may have up to 50 meV left. The size correction (after Kumagai and Oba) uses a static permittivity of 8.4 to 10.4 by axis.", "Only the nearest neighbours are listed, so longer bonds may be left out.", "The remaining notes are on the crystal's structure and ground state.", "The gap in r²SCAN is typically 20 to 30% too narrow, by our tests."], "caution": "Some of these results are doubtful; see the notes after them.", "structure": {"cell": {"a": 6.831, "b": 5.943, "c": 5.486}, "sites": [["Mg", "4b", 0.2492, 0.167, 0], ["In", "2a", 0, 0.3351, 0.4989], ["Sb", "2a", 0, 0.6701, 0.9952], ["N", "2a", 0, 0.349, 0.1022], ["N", "2a", 0, 0.6779, 0.632], ["N", "4b", 0.2355, 0.8337, 0.1177]], "relaxed_in": "r²SCAN", "starting_structure": "a calculated one from the Alexandria database"}, "values": {"host_band_gap_eV": 2.24, "stable_charges": [2, 0, -1], "transition_levels": [{"charges": "+2/0", "above_valence_band_eV": 0.3, "below_conduction_band_eV": 1.94}, {"charges": "0/-1", "above_valence_band_eV": 0.66, "below_conduction_band_eV": 1.58}]}, "ground_state": {"method": "r²SCAN", "program": "our DFT code", "energy_above_hull_meV_per_atom": 7, "magnetic_order": "none"}, "notes_on_the_results": {"notes": ["VASP then ran HSE06 on five of the defect's structures and on the perfect cell, with the atoms held. Those are the states that were stable in r²SCAN or might become so, and the hybrid hasn't tested any other charge. The valence-band top is the perfect cell's highest level, moved by r²SCAN's step from its k-point to the true top, and the gap of 2.2 eV is HSE06's by our DFT code. These values leave out spin–orbit coupling, which hardly changes the ground state's gap.", "As the Fermi level rises through the gap, the defect's charge goes from +2 to 0, then −1. (+2/0) lies 0.30 eV above the valence-band top and 1.94 eV below the conduction-band bottom. It takes more than one electron at once (negative U), and there the charge +1 lies 0.35 eV higher. (0/−1) lies 0.66 eV above the valence-band top and 1.58 eV below the conduction-band bottom.", "Counting from the valence-band top, the study from r²SCAN's energies, in the same gap, has (+2/0) unsettled at 0.19 eV; (0/−1) at 0.80 eV. That study's energy at a charge of 0 isn't plain r²SCAN's, whose self-interaction tends to spread a carrier. The trapped hole's energy is taken from its orbital, as calculated in the same structure without that carrier.", "At a charge of −1, it has 4 N at 2.09 Å, where In had 4 N at 2.17 Å. At a charge of 0, with one unpaired electron and 59% of the atoms' spin on one N, it has 4 N at 2.02 to 2.36 Å, where In had 4 N at 2.17 Å. At a charge of +2, with one unpaired electron and 81% of the atoms' spin on two N, it has 4 N at 1.91 to 2.20 Å, where In had 4 N at 2.17 Å, and lies 0.5 Å off the site, and 2 N atoms have moved 1.1 to 1.2 Å off their sites, and two N have formed a bond of 1.34 Å.", "At a charge of +1, HSE06 leaves a force of 1.4 eV/Å, net of any in the perfect cell, on an atom of a localised state that misses being stable by 0.35 eV, so that state might gain up to some tenths of an eV by relaxing. With self-interaction taken out, the study in r²SCAN traps a hole 0.80 eV from the valence-band top, at a charge of 0. Methods can differ by half an eV or more on such a carrier, even on one structure."]}, "run_times": {"this_property": ["Our DFT code, r²SCAN single point (16 atoms, 48 k-points): 11 s on 4 vCPUs (AMD EPYC).", "Our DFT code, HSE06 single point (16 atoms, 54 k-points): 61 s on 16 vCPUs (AMD EPYC).", "Our DFT code, r²SCAN single point with band energies (16 atoms, 108 k-points, bands at 4 k-points): 18 s on 4 vCPUs (AMD EPYC).", "Our DFT code, r²SCAN DFPT Γ-point phonons, permittivity and Born charges with their ground state (16 atoms, 72 k-points, 336-point k-mesh for the density and further k-points of its own for the field's response): 2.9 min on 16 vCPUs (AMD EPYC).", "pydefect, finite-size charge corrections, 30 runs: 2 to 4 s each on 4 vCPUs, summing to 78 s.", "Its runs, timed or not, include those on the perfect crystal, and the semilocal search for the defect's structures."]}}